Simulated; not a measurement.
{"formula": "Rh2PtSb", "space_group": "P4/mmm", "property": "Bader charges", "method": {"name": "r²SCAN, with Bader's analysis of the density", "program": "our DFT code", "known_error": "In our tests on over 100 crystals, our DFT code's and VASP's mean charges of an element differed by 0.01 e in the median, and by about 0.3 e at most, in perchlorates, where our DFT code's match a calculation with all the electrons."}, "notes": ["A Bader charge is not an oxidation state: in a salt it's usually smaller, and in an alloy it also counts how the atoms share the space.", "Our own script averages the atoms' charges, and gives any maximum of the density on a bond between two like atoms of a non-metal or metalloid to those atoms.", "Electrons between the atoms, as in an electride, count as an atom's unless the density has a maximum there.", "The values leave out spin–orbit coupling."], "structure": {"cell": {"a": 4.004, "c": 3.874}, "sites": [["Rh", "2e", 0, 0.5, 0.5], ["Pt", "1a", 0, 0, 0], ["Sb", "1c", 0.5, 0.5, 0]], "relaxed_in": "r²SCAN", "starting_structure": "a calculated one from the Alexandria database"}, "values": {"mean_charges_e": {"Rh": -0.17, "Pt": -0.54, "Sb": 0.87}, "mean_basin_volumes_Å3": {"Rh": 14.9, "Pt": 17.2, "Sb": 15.1}}, "ground_state": {"method": "r²SCAN", "program": "our DFT code", "energy_above_hull_meV_per_atom": 14, "magnetic_order": "none"}, "run_times": {"this_property": ["Our DFT code, r²SCAN single point with Bader charges (4 atoms, 3,380 k-points): 19 s on 4 vCPUs (AMD EPYC)."]}}